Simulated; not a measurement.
{"formula": "Si", "crystal": "Si", "space_group": "Fd-3m", "property": "how much a point defect lowers the lattice thermal conductivity", "of": {"defect": "Te on Si's site", "site": "8a (0.125, 0.125, 0.125)", "charge": 2, "unpaired_electrons": 0, "guest's_distance_from_that_site_in_r²SCAN_Å": 0.01, "masses_amu": {"Te": 127.6, "Si": 28.1}, "1e20_per_cm3_as_percent_of_the_atoms": 0.2}, "series": ["Defects on Si's site in Si, at a charge of +2, as scatterers of heat", "Te on Si's site in Si, at each charge, as a scatterer of heat", "Te on Si's site in different crystals, at a charge of +2, as a scatterer of heat"], "method": {"programs": "VASP 6.6.1 for the forces, phono3py 4.13 for three-phonon scattering and the Boltzmann equation, FourPhonon 1.3 for four-phonon scattering, and our own scripts for the sum over the three lowest branches, isotope scattering (by Tamura's formula), relaxations, force constants and T-matrix", "steps": ["The defect's spin and starting structure were taken from a separate search of ours in VASP, among several structures. By that search's energies in r²SCAN, set against HSE06's band edges, this is its stable charge for Fermi levels from 0 to 0.64 eV above the valence-band top, in a gap of 1.14 eV.", "It was relaxed in r²SCAN in supercells of 64 and 216 sites, and from r²SCAN's structure in HSE06 and in PBEsol in 64, each at that method's own lattice constants, in a uniform background charge. Since one k-point can distort a defect in the small supercell, r²SCAN relaxed it there with 4 symmetric ones, and the force that one alone then leaves was taken out of the other two methods' relaxations. Its distances and stretching constants are given for the large supercell in r²SCAN, and for the small one in the other two.", "In each of those, force constants were calculated for the guest and its first neighbours, and for any far-moved or spin-bearing atoms and their neighbours, by moves of ±0.02 Å, with symmetry used for equivalent atoms. In r²SCAN's small supercell that was done for the nearest 17 atoms, out to about the second neighbours, and every method takes the outer ones' part from there. HSE06 and PBEsol take the change from the small supercell to the large one from r²SCAN. Further out, to about 11 Å, the change in the force constants comes from the defect's strain and the pure crystal's third-order constants.", "Each phonon's rate of scattering is the T-matrix's, which holds to all orders for one defect in an endless crystal (after Mingo and others, 2010). It's averaged over the defect's orientations, multiplied by the concentration, and added to the phonon's other rates. A rate that is given for a frequency is a weighted mean over the phonons within about 12% of it, each scaled to it as the fourth power (or within about 20% and as the square, for the pure crystal's). So near a sharp resonance it can be far from the rate at that very frequency. Mass and bonds interfere, so their separate parts don't add up to the whole. A resonance here is a frequency at which one scattering channel's phase shift rises through an odd multiple of π/2, where that channel scatters as strongly as it can. It may be sharp or very broad, and is counted only if the shift goes on by at least 0.1π before it falls back. The shifts are found with the crystal's spectrum smoothed over about 0.2% of its highest frequency, so a resonance that needs a sharper feature of that spectrum, such as a flat band's edge, isn't counted. In 200 tests on coarser grids of frequencies and wavevectors, 96% gave the same result within 3%. In the others the lowest resonance moved by up to 60%, or was found on only one grid.", "The pure crystal was relaxed in each method, at 0 K and with no thermal expansion. HSE06's was relaxed in r²SCAN with the hybrid's change in the forces and stress added, as found in a supercell of 64 atoms.", "Its harmonic force constants come from moving each atom by ±0.02 Å, in r²SCAN in a supercell of 216 atoms. HSE06's and PBEsol's are those, plus the method's own difference from r²SCAN in 64 atoms. Each supercell has one k-point, away from Γ, and a cutoff of 420 eV.", "Its third- and fourth-order constants were fitted to the forces in small, randomly shaken supercells, in r²SCAN and in PBEsol. HSE06 has no fit of its own. It takes r²SCAN's, with the third order multiplied by 1.02, the ratio of the two methods' cubic forces in one shaken supercell.", "The conductivity is the lattice's alone, with three-phonon, four-phonon and natural isotope scattering, and is a mean over directions unless one is named. Relaxation times were summed over a mesh of 29,791 wavevectors, except in the three lowest branches, which our own script summed over 6,000 distinct ones that crowd towards Γ. There the three- and four-phonon rates are interpolated, with the three-phonon ones near Γ calculated on meshes two and four times as fine. For longer waves than were calculated, both are taken to fall as the square of the frequency. What the full solution of the Boltzmann equation adds to the relaxation times' result was taken from a mesh of 9,261 wavevectors, and the tunnelling between branches was added."], "known_error": "This method missed our pass mark against measurements at 300 K. For 11 impurities that give few free carriers, r²SCAN's added thermal resistivity is typically off by a factor of 1.6, either way, where the mark was 1.5. The worst three are off by 2.5 to 3, and the conductivity itself typically by 22%. Of 21 pairs of their samples that differ clearly, 15 are in the right order. A twelfth impurity gave no result. It's much worse for dopants that give free carriers. For five in Si, 3C-SiC and GaN, the measured added resistivity is typically four times r²SCAN's, and can be far more, probably because the carriers' own scattering is left out. So these values aren't those of a crystal with that many free carriers. The change in the force constants is cut off beyond the nearest atoms, in every method alike. Against r²SCAN's own forces for a frozen sound wave, on ten dopants, that put the bonds' part of the scattering off by about 10% in the middle of the acoustic band, and by a typical factor of 1.5 (2.7 at worst) at the lowest frequencies tested, either way. Against published calculations of 12 defects, r²SCAN's added resistivity is within 40% for nine. For three shallow dopants it's about two to four times smaller than theirs, which we haven't explained."}, "results": {"r²SCAN": {"mean_conductivity_at_300_K_without_free_carriers_W_per_m_K": {"pure": 159, "1e17 per cm³": 158, "1e18 per cm³": 152, "1e19 per cm³": 124, "1e20 per cm³": 64.8, "1e21 per cm³": 19.6}, "defects_per_cm3_that_lower_it_by": {"a tenth": 2.8e+18, "half": 5.9e+19}, "with_1e20_defects_per_cm3": {"fall_at_300_K_percent": 59, "added_thermal_resistivity_at_300_K_m_K_per_kW": 9.1, "conductivity_at_300_K_with_part_of_the_scattering_W_per_m_K": {"the change of mass alone": 68.9, "the change of the bonds alone": 128}, "other_conductivities_W_per_m_K": {"at 200 K": {"pure": 285, "with_defects": 88.0}, "at 400 K": {"pure": 110, "with_defects": 52.6}, "at 600 K": {"pure": 67.1, "with_defects": 38.3}, "with boundaries that limit free paths to 20 nm, at 300 K": {"pure": 17.9, "with_defects": 13.5}, "with boundaries that limit free paths to 100 nm, at 300 K": {"pure": 46.2, "with_defects": 25.2}, "with boundaries that limit free paths to 1000 nm, at 300 K": {"pure": 95.0, "with_defects": 37.2}}, "below_which_half_of_the_heat_is_carried_by_relaxation_times_at_300_K": {"frequency_THz": {"pure": 3.1}, "free_path_nm": {"pure": 370}}, "mean_scattering_rates_of_phonons_at_300_K_per_ns": {"1 THz": {"by_the_defects": 0.44, "by_their_mass_alone": 0.4, "by_their_bonds_alone": 0.016, "in_the_pure_crystal": 0.95}, "1.5 THz": {"by_the_defects": 3.3, "by_their_mass_alone": 2.8, "by_their_bonds_alone": 0.096, "in_the_pure_crystal": 2.5}, "2 THz": {"by_the_defects": 23, "by_their_mass_alone": 17, "by_their_bonds_alone": 0.37, "in_the_pure_crystal": 5.5}, "3 THz": {"by_the_defects": 270, "by_their_mass_alone": 330, "by_their_bonds_alone": 4.0, "in_the_pure_crystal": 14}, "4 THz": {"by_the_defects": 92, "by_their_mass_alone": 88, "by_their_bonds_alone": 36, "in_the_pure_crystal": 41}, "6 THz": {"by_the_defects": 81, "by_their_mass_alone": 63, "by_their_bonds_alone": 22, "in_the_pure_crystal": 53}}}, "lowest_resonance": {"frequency_THz": 2.8}, "the_guest's_neighbours": [{"to": "4 Si", "distance_Å": 2.62, "stretching_constant_eV_per_Å2": 4.4}], "Si's_neighbours_in_the_pure_crystal": [{"to": "4 Si", "distance_Å": 2.36, "stretching_constant_eV_per_Å2": 7.8}], "principal_stiffnesses_against_moving_that_atom_alone_eV_per_Å2": {"Te": [9.7, 9.7, 9.7], "Si in the pure crystal": [13.8, 13.8, 13.8]}}, "HSE06": {"mean_conductivity_at_300_K_without_free_carriers_W_per_m_K": {"pure": 167, "1e17 per cm³": 166, "1e18 per cm³": 160, "1e19 per cm³": 130, "1e20 per cm³": 67.7, "1e21 per cm³": 20.4}, "defects_per_cm3_that_lower_it_by": {"a tenth": 2.7e+18, "half": 5.8e+19}, "with_1e20_defects_per_cm3": {"fall_at_300_K_percent": 60, "added_thermal_resistivity_at_300_K_m_K_per_kW": 8.8, "conductivity_at_300_K_with_part_of_the_scattering_W_per_m_K": {"the change of mass alone": 71.8, "the change of the bonds alone": 135}, "other_conductivities_W_per_m_K": {"at 200 K": {"pure": 302, "with_defects": 92.1}, "at 400 K": {"pure": 116, "with_defects": 55.0}, "at 600 K": {"pure": 70.9, "with_defects": 40.1}, "with boundaries that limit free paths to 20 nm, at 300 K": {"pure": 18.1, "with_defects": 13.7}, "with boundaries that limit free paths to 100 nm, at 300 K": {"pure": 46.6, "with_defects": 25.5}, "with boundaries that limit free paths to 1000 nm, at 300 K": {"pure": 97.0, "with_defects": 37.8}}, "below_which_half_of_the_heat_is_carried_by_relaxation_times_at_300_K": {"frequency_THz": {"pure": 3.0}, "free_path_nm": {"pure": 440}}, "mean_scattering_rates_of_phonons_at_300_K_per_ns": {"1 THz": {"by_the_defects": 0.42, "by_their_mass_alone": 0.39, "by_their_bonds_alone": 0.015, "in_the_pure_crystal": 0.88}, "1.5 THz": {"by_the_defects": 3.2, "by_their_mass_alone": 2.8, "by_their_bonds_alone": 0.09, "in_the_pure_crystal": 2.3}, "2 THz": {"by_the_defects": 22, "by_their_mass_alone": 16, "by_their_bonds_alone": 0.35, "in_the_pure_crystal": 5.0}, "3 THz": {"by_the_defects": 280, "by_their_mass_alone": 330, "by_their_bonds_alone": 3.8, "in_the_pure_crystal": 13}, "4 THz": {"by_the_defects": 91, "by_their_mass_alone": 87, "by_their_bonds_alone": 36, "in_the_pure_crystal": 39}, "6 THz": {"by_the_defects": 79, "by_their_mass_alone": 63, "by_their_bonds_alone": 21, "in_the_pure_crystal": 56}}}, "lowest_resonance": {"frequency_THz": 2.8}, "the_guest's_neighbours": [{"to": "4 Si", "distance_Å": 2.6, "stretching_constant_eV_per_Å2": 5.0}], "Si's_neighbours_in_the_pure_crystal": [{"to": "4 Si", "distance_Å": 2.35, "stretching_constant_eV_per_Å2": 8.1}], "principal_stiffnesses_against_moving_that_atom_alone_eV_per_Å2": {"Te": [10.3, 10.3, 10.3], "Si in the pure crystal": [14.3, 14.3, 14.3]}}, "PBEsol": {"mean_conductivity_at_300_K_without_free_carriers_W_per_m_K": {"pure": 127, "1e17 per cm³": 127, "1e18 per cm³": 122, "1e19 per cm³": 101, "1e20 per cm³": 55.7, "1e21 per cm³": 17.9}, "defects_per_cm3_that_lower_it_by": {"a tenth": 3e+18, "half": 6.9e+19}, "with_1e20_defects_per_cm3": {"fall_at_300_K_percent": 56, "added_thermal_resistivity_at_300_K_m_K_per_kW": 10, "conductivity_at_300_K_with_part_of_the_scattering_W_per_m_K": {"the change of mass alone": 59.1, "the change of the bonds alone": 105}, "other_conductivities_W_per_m_K": {"at 200 K": {"pure": 231, "with_defects": 77.2}, "at 400 K": {"pure": 87.3, "with_defects": 44.4}, "at 600 K": {"pure": 52.9, "with_defects": 31.7}, "with boundaries that limit free paths to 20 nm, at 300 K": {"pure": 15.3, "with_defects": 11.9}, "with boundaries that limit free paths to 100 nm, at 300 K": {"pure": 36.2, "with_defects": 21.4}, "with boundaries that limit free paths to 1000 nm, at 300 K": {"pure": 73.1, "with_defects": 31.6}}, "below_which_half_of_the_heat_is_carried_by_relaxation_times_at_300_K": {"frequency_THz": {"pure": 2.6}, "free_path_nm": {"pure": 540}}, "mean_scattering_rates_of_phonons_at_300_K_per_ns": {"1 THz": {"by_the_defects": 0.57, "by_their_mass_alone": 0.51, "by_their_bonds_alone": 0.022, "in_the_pure_crystal": 1.1}, "1.5 THz": {"by_the_defects": 4.9, "by_their_mass_alone": 4.0, "by_their_bonds_alone": 0.13, "in_the_pure_crystal": 2.8}, "2 THz": {"by_the_defects": 51, "by_their_mass_alone": 30, "by_their_bonds_alone": 0.53, "in_the_pure_crystal": 6.3}, "3 THz": {"by_the_defects": 93, "by_their_mass_alone": 140, "by_their_bonds_alone": 15, "in_the_pure_crystal": 21}, "4 THz": {"by_the_defects": 71, "by_their_mass_alone": 53, "by_their_bonds_alone": 55, "in_the_pure_crystal": 66}, "6 THz": {"by_the_defects": 69, "by_their_mass_alone": 51, "by_their_bonds_alone": 27, "in_the_pure_crystal": 84}}}, "lowest_resonance": {"frequency_THz": 2.5}, "the_guest's_neighbours": [{"to": "4 Si", "distance_Å": 2.62, "stretching_constant_eV_per_Å2": 4.7}], "Si's_neighbours_in_the_pure_crystal": [{"to": "4 Si", "distance_Å": 2.35, "stretching_constant_eV_per_Å2": 7.7}], "principal_stiffnesses_against_moving_that_atom_alone_eV_per_Å2": {"Te": [9.1, 9.1, 9.1], "Si in the pure crystal": [13.1, 13.1, 13.1]}}}, "agreement": "At 300 K, 1e20 of these defects per cm³ lower the mean conductivity by 59% in r²SCAN, 60% in HSE06 and 56% in PBEsol. So the methods agree closely on the added resistivity, whose largest value is 1.15 times the smallest. Beside that of the Si that it replaces, the guest's mean stiffness is 30% lower in r²SCAN, 28% lower in HSE06 and 31% lower in PBEsol. In every method the change of mass alone scatters more than that of the bonds. The lowest resonance is at 2.8 THz in r²SCAN, 2.8 THz in HSE06 and 2.5 THz in PBEsol.", "structure": {"host": {"cell_in_Å": {"r²SCAN": {"a": 5.44}, "HSE06": {"a": 5.432}, "PBEsol": {"a": 5.436}}, "sites_in_r²SCAN": [["Si", "8a", 0.125, 0.125, 0.125]], "origin_choice": 2, "starting_structure": "a measured one from the Crystallography Open Database"}, "the_guest's_place_in_r²SCAN_as_fractions_of_the_cell": [0.124, 0.126, 0.126], "nearby_atoms_in_r²SCAN_in_Å_from_the_guest_with_x_along_a_and_y_in_the_plane_of_a_and_b": [["Te", 0.0, 0.0, 0.0], ["Si", 1.52, -1.52, 1.5], ["Si", 1.52, 1.5, -1.52], ["Si", -1.51, 1.51, 1.51], ["Si", -1.5, -1.52, -1.52], ["Si", 0.03, 2.76, 2.76], ["Si", -2.76, -2.77, 0.02], ["Si", -2.76, -0.03, 2.76], ["Si", 2.77, 2.76, 0.02], ["Si", -0.02, 2.76, -2.77], ["Si", -2.76, 0.02, -2.77], ["Si", -2.76, 2.76, -0.03], ["Si", -0.02, -2.77, 2.76], ["Si", 2.77, 0.02, 2.76], ["Si", 0.04, -2.77, -2.77], ["Si", 2.77, -0.04, -2.77], ["Si", 2.77, -2.77, -0.04]]}, "notes": {"on all the methods": ["These values are for this defect alone, spread at random, with no clusters or precipitates. The higher concentrations may be far more than the crystal can dissolve.", "A charged defect comes with free carriers or with other defects that balance its charge, and their own scattering is left out, as is any heat that carriers conduct. For a shallow dopant, the free carriers can scatter more than the dopant does.", "Spin–orbit coupling is left out.", "In r²SCAN, the added resistivity at 1e20 per cm³ changes by 2.5% without the finest mesh of wavevectors, by relaxation times, and by 1.1% if the second neighbours' own force constants come from the strain alone.", "The pure crystal's own force constants and scattering rates were calculated once beforehand, in 83 core-hours, which the runs below leave out.", "VASP prints its BRMIX warning once in a charged cell's first, rough run, since that starts from neutral atoms' density. That one is harmless."]}, "run_times": ["r²SCAN relaxation in VASP, 2 runs (64 to 216 atoms): 293 to 921 s each on 32 vCPUs (AMD EPYC).", "r²SCAN relaxation in VASP (64 atoms): 51 s on 16 vCPUs (Intel Xeon).", "r²SCAN force constants in VASP (64 atoms): 319 s on 16 vCPUs (AMD EPYC).", "the change in the force constants, and the supercell's stability, 4 runs: 1 to 2 s each on 4 vCPUs (AMD EPYC, Intel Xeon).", "r²SCAN force constants in VASP, 2 runs (216 atoms): 999 to 1,676 s each on 32 vCPUs (AMD EPYC).", "the T-matrix, and the Boltzmann equation in phono3py, 3 runs: 279 to 334 s each on 16 vCPUs (AMD EPYC, Intel Xeon).", "the scattering's phase shifts, for any resonances, 3 runs: 82 to 106 s each on 16 vCPUs (AMD EPYC).", "HSE06 relaxation in VASP (64 atoms): 494 s on 16 vCPUs (AMD EPYC).", "HSE06 force constants in VASP (64 atoms): 741 s on 16 vCPUs (AMD EPYC).", "PBEsol relaxation in VASP (64 atoms): 135 s on 16 vCPUs (AMD EPYC).", "PBEsol force constants in VASP (64 atoms): 191 s on 16 vCPUs (AMD EPYC)."]}